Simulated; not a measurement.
{"formula": "MgSiP2", "space_group": "I-42d", "property": "an insulator's quasiparticle gap, as photoemission measures it", "method": {"name": "a repeat of G₀W₀, starting from the crystal as relaxed in r²SCAN", "program": "VASP 6.6.1", "settings": {"start": "r²SCAN"}, "as_run": ["G₀W₀ was repeated only on a coarser k-mesh and with the smaller bases, with no estimate of the repeat's own error. The corrections for finer meshes and for the largest basis are our DFT code's in both results, and are unchecked."], "by_quantity": ["band gap, least direct gap: G₀W₀ from r²SCAN"], "the_first_calculation_in_general": "One step of many-body perturbation theory corrects a starting functional's band edges for screened exchange and correlation. Excitons, phonons and spin–orbit coupling, which usually lower absorption edges, are left out. Started from r²SCAN it averaged 0.1 eV above 24 simple solids' measured gaps, and started from HSE06 0.3, scattering by 0.2. From r²SCAN, shallow filled d levels left gaps too narrow, by 1.4 eV in CuCl and 0.5 in ZnO, probably partly because our basis is incomplete. Our DFT code calculates the quasiparticle levels. Our own scripts extrapolate them in plane waves and k-points, interpolate the corrections onto the crystal's denser bands, and for heavy atoms may estimate spin–orbit coupling from its effect in r²SCAN."}, "notes": ["VASP repeated G₀W₀ from r²SCAN on the ground state's structure, with its own PAW files, on 16 k-points. VASP also repeated the runs that extrapolate the basis, up to a cutoff of 165 eV in the screening, on a coarse mesh. The corrections for finer meshes and higher cutoffs are our DFT code's."], "caution": "Some of these results are doubtful; see the notes after them.", "structure": {"cell": {"a": 5.721, "c": 10.195}, "sites": [["Mg", "4a", 0, 0, 0], ["Si", "4b", 0, 0, 0.5], ["P", "8d", 0.2927, 0.25, 0.125]], "relaxed_in": "r²SCAN", "starting_structure": "a calculated one from the Open Quantum Materials Database"}, "values": {"band_gap_by_G₀W₀_from_r²SCAN_in_eV": 2.4, "least_direct_gap_by_G₀W₀_from_r²SCAN_in_eV": 2.4, "excess_of_the_least_direct_gap_over_the_band_gap_by_G₀W₀_from_r²SCAN_in_eV": 0}, "notes_on_the_results": {"notes": ["Band gap by G₀W₀: 2.40 eV with VASP's runs in place of those of our DFT code, against 2.34 from our DFT code alone.", "G₀W₀ was repeated only on a coarser k-mesh and with the smaller bases, with no estimate of the repeat's own error. The corrections for finer meshes and for the largest basis are our DFT code's in both results, and are unchecked."]}, "run_times": {"this_calculation": ["VASP, G₀W₀@r²SCAN quasiparticle energies with their ground state, 4 runs (8 atoms): from 99 s (4 k-points, 432 bands, 105 eV screening cutoff) to 4.4 min (16 k-points, 400 bands, 100 eV screening cutoff) on 16 vCPUs (Intel Xeon), summing to 10 min."]}}